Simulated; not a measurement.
{"formula": "Mg3AsP", "space_group": "P2_1/m", "property": "large polarons", "method": {"name": "r²SCAN+rVV10, by Fröhlich's model and Feynman's solution of it, from the band masses, the Born charges and the vibrations at Γ, with the response to a field in r²SCAN", "program": "dft", "known_error": "In our tests on six simple semiconductors and halides, the electrons' coupling lay within 20% of the value that follows from measurements in five (listed by Devreese, arXiv:cond-mat/0004497) and was half of it in CuCl (whose measured phonon we took from memory), and holes, edges of d or f bands and compounds of Pb, Bi or Po weren't tested."}, "notes": ["Spin–orbit coupling is left out. Where an edge is made of the levels of As, other than s levels, it can change that carrier's mass severalfold, and the other values change with the mass.", "Masses are in electron masses, at the polar phonons' energy from each band edge, and α is the Fröhlich coupling. The model leaves out short-range forces, which can trap a carrier whatever its α.", "Here k is in the reciprocal vectors of the cell that is given.", "The remaining notes are on the crystal's structure and ground state.", "The gap in r²SCAN+rVV10 is typically 20 to 30% too narrow, by our tests."], "values": {"electron_frohlich_coupling": 1.03, "electron_polaron_binding_meV": 40, "electron_polaron_mass_m_e": 0.54, "hole_frohlich_coupling": 1.51, "hole_polaron_binding_meV": 58, "hole_polaron_mass_m_e": 1.4, "mean_longitudinal_polar_phonon_meV": 38}, "structure": {"cell": {"a": 6.313, "b": 4.319, "c": 8.962, "beta": 93.84}, "sites": [["Mg", "2e", 0.0168, 0.25, 0.127], ["Mg", "2e", 0.5257, 0.25, 0.1559], ["Mg", "2e", 0.974, 0.25, 0.6229], ["As", "2e", 0.7332, 0.25, 0.8881], ["P", "2e", 0.8164, 0.25, 0.3544]], "relaxed_in": "r²SCAN+rVV10", "starting_structure": "a calculated one from the Alexandria database"}, "ground_state": {"method": "r²SCAN+rVV10", "program": "dft", "energy_above_hull_meV_per_atom": 100, "magnetic_order": "none"}, "notes_on_the_results": {"notes": ["ε∞ is 6.35 and ε₀ is 10.9, and 1/ε∞ − 1/ε₀, as a mean over directions, is 0.0657. The longitudinal polar modes that screen most lie between 24 and 54 meV.", "Electrons, at Γ: the conductivity mass is 0.42, and α uses ⟨√m⟩² = 0.66. Summed over the polar modes, α is 1.03, and with a mean phonon of 38 meV the length √(ħ/2mω) is 12.3 Å. The polaron is bound by 39.6 meV, and its mass is 0.54. With the band's anisotropy, the coupling adds to the polaron's mass, to first order, as α = 1.42 would in a round band. By direction and band, the masses run from about 0.18 to 2.3 or more, so one mass stands for them only roughly. Another valley at a point near k = (0, 0.48, 0), 0.10 eV further from the gap, is left out.", "Holes, at the zone-boundary point k = (0, 0, 0.5): the conductivity mass is 0.99, and α uses ⟨√m⟩² = 1.4. Summed over the polar modes, α is 1.51, and with a mean phonon of 38 meV the length √(ħ/2mω) is 8.5 Å. The polaron is bound by 58.4 meV, and its mass is 1.4. With the band's anisotropy, the coupling adds to the polaron's mass, to first order, as α = 2.04 would in a round band. By direction and band, the masses run from about 0.45 to 5.5 or more, so one mass stands for them only roughly.", "Each band within 0.12 eV of an edge is calculated out to 0.4 Å⁻¹ from it, and interpolated smoothly between the calculated directions. The conductivity mass is from the carriers' mean squared speed in those bands, by Boltzmann's weights. Their kT is set to two fifths of the phonons' energy, so that a parabolic band's current would be carried at that energy.", "For the coupling and the range of masses, a band is taken as a parabola in each direction, which understates α and the polaron's mass where it flattens further out. Where it doesn't reach the phonons' energy, the parabola is fitted where it comes nearest to that, and is rough. In the coupling, a split-off band counts by its Boltzmann factor at 300 K, or is left out if it's over 0.04 eV away and flat in some direction. A polaron's mass is the conductivity mass times the factor that Feynman's whole solution gives for the ellipsoid that best fits its band."]}, "run_times": {"this_property": ["r²SCAN+rVV10 finite-difference Γ-point phonons with their ground state (10 atoms, 60 k-points): 69 s on 16 vCPUs (Intel Xeon).", "r²SCAN DFPT permittivity and Born charges with their ground state (10 atoms, 60 k-points, further k-points of its own for the field's response): 1.7 min on 16 vCPUs (Intel Xeon).", "r²SCAN+rVV10 single point with band energies, 2 runs (10 atoms, 36 k-points, bands at 105 k-points): 8 to 9 s each on 16 vCPUs (Intel Xeon).", "r²SCAN+rVV10 single point with band energies, 3 runs (10 atoms, 36 k-points): from 9 s (bands at 5 k-points) to 12 s (bands at 18 k-points) on 4 vCPUs (Intel Xeon), summing to 30 s.", "Together these used 52 vCPU-minutes."]}}